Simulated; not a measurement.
{"formula": "BaAl4Sb2O12", "space_group": "I4/m", "property": "surface energy and band edges", "of": {"face": "(1 0 1)", "termination": "Al, with 2 O at 0.77 Å beneath it as cut"}, "method": {"name": "r²SCAN on a slab, with HSE06 for the band edges that are marked so", "program": "dft", "known_error": "In our tests on ten faces, ionisation energies were on average 0.4 eV off in HSE06 and 0.8 in r²SCAN, and up to 1.1 and 1.7 too low (MgO), and seven faces' affinities 0.3 and 0.4 eV off on average, and up to 0.9 and 1.2; the surface energy is untested."}, "notes": ["The band edges are the crystal's own, and leave out the face's states in the gap.", "The cut breaks 12.2 Al–O (1.87 to 1.97 Å), 6.1 Ba–O (3.11 Å) and 3.1 Sb–O (1.97 Å) bonds per nm², for the two new faces together.", "The slab is bare and stoichiometric. A learned potential (PET-OMat) chose its cut and starting positions, from which r²SCAN relaxed it, with its middle held. A reconstruction may have been missed.", "The values leave out spin–orbit coupling.", "The remaining notes are on the crystal's structure and ground state.", "The gap in r²SCAN is typically 20 to 30% too narrow, by our tests."], "caution": "Some of these results are doubtful; see the notes after them.", "structure": {"cell": {"a": 9.88, "c": 8.784}, "sites": [["Ba", "4e", 0, 0, 0.2153], ["Al", "16i", 0.1499, 0.3341, 0.1654], ["Sb", "8h", 0.1628, 0.6495, 0], ["O", "8h", 0.1495, 0.1997, 0], ["O", "8h", 0.1582, 0.4525, 0], ["O", "16i", 0.0382, 0.6688, 0.1743], ["O", "16i", 0.1564, 0.2024, 0.3315]], "relaxed_in": "r²SCAN", "starting_structure": "a calculated one from the Materials Project", "slab": {"atoms": 114, "thickness_A": 19.7, "surface_cell": {"a": 8.25, "b": 8.25, "gamma": 106.5}}}, "values": {"surface_energy_J_per_m2": 1.72, "ionisation_energy_eV": 6.34, "electron_affinity_eV": 1.96, "ionisation_energy_hse06_eV": 7.11, "electron_affinity_hse06_eV": 1.65, "gap_at_face_eV": 3.19, "filled_surface_states_above_valence_top_eV": 0.45, "empty_surface_states_below_conduction_bottom_eV": 0.75, "tensile_surface_stress_averaged_over_directions_N_per_m": -0.3, "outer_atoms_move_out_from_slab_middle_A": {"Al": -0.75}}, "ground_state": {"method": "r²SCAN", "program": "dft", "energy_above_hull_meV_per_atom": 0, "magnetic_order": "none"}, "notes_on_the_results": {"notes": ["Relaxing forms new Al–O bonds of 1.86 Å in place of severed ones.", "It moves Al atoms by up to 1.1 Å, so the values are of a face that has rearranged, and may no longer end as it was cut."]}, "run_times": {"this_property": ["The learned potential PET-OMat, first guess at the structure, which DFT may not use (38 atoms): 11 s on 4 vCPUs (Intel Xeon).", "The learned potential PET-OMat, screening and relaxations of candidate slabs, 4 runs: from 2.5 min (at most 128 atoms, 1 face) to 10 min (at most 200 atoms, 5 faces) on 16 vCPUs (AMD EPYC), summing to 23 min.", "r²SCAN relaxation in a fixed cell, 8 runs (4 k-points, cell with vacuum): from 29 s (76 atoms, 6 steps) to 2.1 min (190 atoms, 8 steps) on 16 vCPUs (AMD EPYC), summing to 8.3 min.", "r²SCAN single point, 12 runs (cell with vacuum): from 12 s (76 atoms, 4 k-points) to 97 s (190 atoms, 9 k-points) on 16 vCPUs (AMD EPYC), summing to 8.6 min.", "r²SCAN single point, 3 runs (38 atoms): from 35 s to 41 s (both of those: 36 k-points) on 4 vCPUs (AMD EPYC), summing to 1.9 min.", "r²SCAN single point with band energies, 4 runs (9 k-points, cell with vacuum): from 89 s (114 atoms, bands at 20 k-points) to 3.4 min (190 atoms, bands at 17 k-points) on 16 vCPUs (AMD EPYC), summing to 9.0 min.", "r²SCAN single point with band energies (38 atoms, 3×3×3 k-mesh, bands at 1 k-point): 18 s on 4 vCPUs (AMD EPYC).", "HSE06 single point (38 atoms, 3×3×3 k-mesh): 18 s on 16 vCPUs (AMD EPYC).", "HSE06 single point, 4 runs (4 k-points, cell with vacuum): from 72 s (76 atoms) to 3.9 min (114 atoms) on 16 vCPUs, summing to 11 min.", "Together these used 16 vCPU-hours.", "These runs were for 4 cuts of its faces together."]}}